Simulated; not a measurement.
{"material": "amorphous Al₂O₃", "defect": "interstitial Ti", "method": "These results are calculated by density functional theory, in the hybrid HSE06 unless a key names another functional. The film is modelled by 6 periodic cells, with no surface, which were chosen from 8 for a low energy and a wide gap. First the learned potential PET-MAD-S 1.6 quenched them from the melt at about 60 K/ps, with springs to keep hot anions from pairing. r²SCAN then aged each by keeping whichever of over 100 local disturbances lowered it, and r²SCAN+rVV10 relaxed it to zero stress. Plain r²SCAN then relaxed its atoms once more. Each site is a random hollow of a cell. The film only relaxes about the defect, and isn't melted or annealed with it, so an impurity that was there during growth may be bonded otherwise. The search can move the defect by a bond or more, and to another place at each charge. Our plane-wave PAW DFT code relaxed each charge at fixed volume and spin, first in r²SCAN (500 eV) from distorted starts and from the neighbouring charges' structures, and then in HSE06 (450 eV) from the best of those, at the k-point (¼, ¼, ¼), with Γ too for the band edges. Spin–orbit coupling and zero-point motion are left out. Charged cells have Kumagai and Oba's correction, and vertical levels that of Gake et al., both in our own code, with the film's dielectric constants from perturbation theory in r²SCAN, at Γ in one to three of its cells.", "known_error": "In our tests, mostly on vacancies, H and main-group guests in oxides and nitrides, a site's thermodynamic level in HSE06 moved by 0.05 eV in VASP at the same structures (root mean square), by 0.2 in a cell four times as large, and by 0.2 with 60% more starts, which moved a mean of six sites by 0.1. Most hardly moved, and a few by 1 eV or more. Those starts moved HSE06's vertical levels by 0.4 eV, and formation energies in both HSE06 and r²SCAN by 0.2, apart from two sites in Si₃N₄. Where we compared them, HSE06's gaps of such cells lay from about 1.5 eV under measured ones (SiO₂ and AlN) to about 1 over (Nb₂O₅), so whether a level near an edge is in a real film's gap isn't settled.", "check_against_measurements": "In HSE06, eleven vertical levels in amorphous oxides were 0.9 eV from measured absorption, photoemission and detrapping energies (root mean square), which misses our bar of 0.6, though an absorption also has the attraction that these leave out. The error in a change was 1.2 eV, against 2.1 for predicting none. HSE06's thermodynamic levels in two silicate glasses failed against redox potentials in melts: under 80% of pairs were in order, and changes were worse than predicting none. A melt compensates each charge and these cells don't, and the errors follow the defect's charge, by about 1 eV for each unit.", "definitions": "A level is the Fermi level at which two relaxed charges are equal in energy, whatever barrier lies between them. A vertical level keeps the atoms of its first charge, and has no attraction between electron and hole. Each method's edges are its own highest filled and lowest empty levels of the same cell with nothing added. They can be tail states, and they and the film's own traps can lie on the miscoordinated atoms that a fast quench leaves. U is the level at which a charge gains an electron less that at which it loses one. It is given only at sites where every carrier is on or beside the defect, and the spin on the Ti changes in both steps with no bond between anions made or broken, so its mean needn't be the difference of the mean levels. A carrier counts as spread if under about half of it lies in a sphere of 15 atoms' volume. So small a cell can't hold a shallow, hydrogen-like state. A state with no unpaired electron is spin-restricted. Each method has its own state of each charge, which is the lowest that it found, except that one with a spread carrier has to be 0.7 eV lower to count, and one with a carrier trapped elsewhere 0.5 eV. Charges that weren't tried can be lower, as the film itself can trap further carriers. A bond is any contact within 0.45 Å of the covalent radii's sum that no third atom bridges at over 80°. Formation energies have the Fermi level at the method's own valence edge, and exchange atoms with ω-Ti. They leave out what the glass itself gained, where undoing the defect shows a gain. If the Ti held all the change, its formal valence would be the charge. An atom's spin or share is that in its Voronoi cell.", "charges_tried": ["+3", "+2", "+1", "0"], "charges_left_out_as_too_large_for_the_cell": ["+4"], "site": "6 of 6", "place_angstrom": [2.61, 6.53, 1.31], "the_host_cells_atoms_by_number_of_bonds_in_r2scan": {"Al": {"4": 23, "5": 18, "6": 3}, "O": {"2": 2, "3": 60, "4": 4}}, "structure_before_relaxing_made_from_the_r2scan_host": {"lattice_angstrom": [[10.379, -0.126, -0.168], [-0.122, 10.994, 0.298], [-0.164, 0.294, 10.325]], "positions_angstrom": {"Al1": [9.37, 5.5, 9.98], "Al2": [4.65, 4.14, 8.92], "Al3": [6.24, 9.67, 0.53], "Al4": [5.31, 1.0, 8.33], "Al5": [2.15, 4.43, 6.67], "Al6": [9.16, 10.41, 7.39], "Al7": [10.15, 7.38, 1.06], "Al8": [6.72, 7.25, 6.27], "Al9": [5.57, 5.66, 3.26], "Al10": [0.75, 8.6, 6.04], "Al11": [1.83, 10.7, 7.97], "Al12": [3.55, 9.36, 9.43], "Al13": [1.16, 7.33, 8.89], "Al14": [2.05, 1.73, 5.33], "Al15": [7.47, 1.43, 6.8], "Al16": [10.28, 11.08, 3.56], "Al17": [8.65, 8.2, 3.78], "Al18": [3.04, 5.98, 4.01], "Al19": [3.95, 3.55, 1.84], "Al20": [4.0, 6.62, 7.93], "Al21": [2.92, 0.42, 2.65], "Al22": [7.67, 2.97, 0.29], "Al23": [0.22, 1.63, 0.87], "Al24": [8.01, 4.48, 5.14], "Al25": [8.55, 0.62, 9.44], "Al26": [1.61, 8.7, 3.57], "Al27": [1.1, 4.72, 2.21], "Al28": [7.91, 8.29, 9.04], "Al29": [9.87, 2.8, 3.22], "Al30": [7.86, 5.78, 2.03], "Al31": [0.35, 6.05, 4.68], "Al32": [4.38, 8.55, 2.34], "Al33": [7.7, 0.39, 2.15], "Al34": [0.78, 10.07, 10.88], "Al35": [10.03, 5.36, 7.37], "Al36": [4.69, 3.72, 5.64], "Al37": [6.99, 10.04, 4.84], "Al38": [2.98, 2.4, 10.17], "Al39": [3.97, 9.02, 6.15], "Al40": [5.11, 0.81, 4.88], "Al41": [5.52, 6.89, 0.17], "Al42": [7.06, 4.31, 7.69], "Al43": [6.58, 2.65, 3.2], "Al44": [0.52, 2.28, 8.1], "O45": [4.55, 5.19, 4.71], "O46": [7.18, 8.22, 4.81], "O47": [6.41, 8.48, 9.95], "O48": [0.77, 9.97, 4.61], "O49": [6.97, 5.53, 6.29], "O50": [1.69, 1.3, 7.05], "O51": [0.57, 3.09, 1.83], "O52": [8.92, 2.34, 10.09], "O53": [8.6, 4.95, 8.4], "O54": [5.81, 9.51, 2.21], "O55": [10.44, 4.52, 3.46], "O56": [5.61, 1.06, 6.58], "O57": [8.2, 3.13, 3.87], "O58": [7.76, 3.13, 6.46], "O59": [5.17, 9.98, 5.28], "O60": [2.89, 7.78, 8.69], "O61": [2.81, 4.63, 2.67], "O62": [3.76, 3.77, 0.11], "O63": [8.71, 7.18, 10.12], "O64": [7.9, 10.87, 6.22], "O65": [0.64, 3.85, 7.33], "O66": [8.39, 4.48, 0.94], "O67": [7.63, 10.67, 0.83], "O68": [3.2, 5.08, 7.87], "O69": [5.5, 3.97, 2.48], "O70": [1.29, 2.3, 9.73], "O71": [0.74, 8.18, -0.24], "O72": [4.92, 7.58, 6.72], "O73": [1.93, 5.6, 5.42], "O74": [5.42, 2.56, 4.56], "O75": [4.33, 7.06, 3.25], "O76": [9.32, 1.2, 2.35], "O77": [6.41, 3.8, 9.38], "O78": [3.05, 9.62, 2.83], "O79": [6.94, 1.99, 1.59], "O80": [3.31, 0.85, 4.36], "O81": [7.06, 1.18, 8.53], "O82": [4.19, 8.06, 0.6], "O83": [9.46, 1.14, 7.66], "O84": [2.98, 3.16, 5.77], "O85": [8.5, 10.0, 3.59], "O86": [2.47, 8.45, 5.41], "O87": [6.21, 6.28, 1.62], "O88": [0.34, 5.85, 1.19], "O89": [2.14, 10.47, 9.74], "O90": [10.05, 7.63, 4.68], "O91": [1.61, 6.89, 3.4], "O92": [10.93, 8.78, 1.91], "O93": [3.58, 1.74, 1.61], "O94": [5.32, 3.91, 7.24], "O95": [10.02, 11.2, 10.48], "O96": [4.12, 2.17, 8.88], "O97": [3.39, 10.0, 7.56], "O98": [0.5, 5.73, 9.14], "O99": [4.87, 10.58, 9.69], "O100": [1.16, 11.48, 2.37], "O101": [6.63, 0.63, 3.67], "O102": [5.1, 6.08, 9.18], "O103": [7.79, 7.94, 7.4], "O104": [0.53, 7.24, 7.24], "O105": [0.4, 9.88, 7.29], "O106": [7.31, 5.49, 3.72], "O107": [0.53, 1.77, 4.43], "O108": [8.49, 9.93, 8.92], "O109": [8.81, 7.24, 2.33], "O110": [9.52, 5.26, 5.68], "Ti111": [2.61, 6.53, 1.31]}}, "gap_in_hse06_ev": 5.28, "gap_in_r2scan_ev": 4.16, "levels": [{"charges": "+3/+2", "above_valence_edge_in_hse06_ev": 2.84, "below_conduction_edge_in_hse06_ev": 2.44, "above_valence_edge_in_r2scan_ev": 2.0}, {"charges": "+2/+1", "above_valence_edge_in_hse06_ev": 4.01, "below_conduction_edge_in_hse06_ev": 1.26, "above_valence_edge_in_r2scan_ev": 3.12}, {"charges": "+1/0", "above_valence_edge_in_hse06_ev": 4.3, "below_conduction_edge_in_hse06_ev": 0.98, "above_valence_edge_in_r2scan_ev": 3.46}], "vertical_levels": [{"from_charge": "+3", "to_charge": "+2", "above_valence_edge_in_hse06_ev": 4.15, "below_conduction_edge_in_hse06_ev": 1.13}, {"from_charge": "+2", "to_charge": "+3", "above_valence_edge_in_hse06_ev": 0.88, "below_conduction_edge_in_hse06_ev": 4.39}, {"from_charge": "+1", "to_charge": "+2", "above_valence_edge_in_hse06_ev": 2.31, "below_conduction_edge_in_hse06_ev": 2.97}, {"from_charge": "0", "to_charge": "+1", "above_valence_edge_in_hse06_ev": 2.98, "below_conduction_edge_in_hse06_ev": 2.3}], "u_by_charge_in_hse06_ev": {"+2": 1.17, "+1": 0.29}, "states_in_hse06": [{"charge": "+3", "unpaired_electrons": 1, "carriers": "on or beside the defect", "lowest_of_the_charges_tried_at_fermi_levels": "below 2.84 eV", "formation_energy_in_r2scan_ev": -5.5, "correction_included_in_hse06_ev": 2.61, "bonds_of_the_added_Ti": "O at 1.94, O at 1.98, O at 2.05, O at 2.12, O at 2.21 Å", "atoms_with_most_spin": [{"atom": "Ti111", "spin": 0.91}], "unpaired_electrons_tried_in_either_method": [1], "starts": {"HSE06": 1, "r²SCAN": 10}, "largest_force_ev_per_angstrom": 0.018, "relaxed_positions_of_atoms_that_moved_over_0.15_angstrom": {"Al4": [5.29, 0.84, 8.26], "Al18": [3.2, 6.62, 4.54], "Al19": [3.97, 3.61, 1.64], "Al26": [1.68, 8.85, 3.5], "Al27": [1.06, 4.55, 2.21], "Al31": [0.24, 5.9, 4.79], "Al32": [4.74, 9.06, 3.33], "Al34": [0.86, 10.21, 11.05], "Al37": [7.25, 10.08, 4.85], "O45": [4.4, 5.25, 4.72], "O47": [6.44, 8.43, 10.1], "O54": [5.92, 9.66, 2.27], "O56": [5.66, 0.84, 6.5], "O59": [5.05, 9.86, 5.0], "O61": [2.78, 4.87, 2.05], "O62": [3.8, 3.7, -0.08], "O63": [8.89, 7.3, 10.07], "O71": [1.15, 8.02, 0.05], "O75": [4.66, 7.35, 3.66], "O78": [3.15, 9.76, 2.9], "O82": [3.98, 7.8, 0.54], "O85": [8.69, 9.92, 3.67], "O86": [2.61, 8.26, 5.42], "O88": [0.5, 5.94, 1.33], "O90": [10.26, 7.53, 4.51], "O91": [2.16, 7.16, 3.13], "O96": [4.1, 2.01, 8.79], "O100": [1.18, 11.36, 2.28], "Ti111": [2.47, 6.74, 1.27]}}, {"charge": "+2", "unpaired_electrons": 2, "carriers": "on or beside the defect", "lowest_of_the_charges_tried_at_fermi_levels": "above 2.84 eV and below 4.01 eV", "formation_energy_in_r2scan_ev": -3.49, "correction_included_in_hse06_ev": 1.42, "bonds_of_the_added_Ti": "O at 2.12, O at 2.17, O at 2.19, O at 2.23, O at 2.28 Å", "atoms_with_most_spin": [{"atom": "Ti111", "spin": 1.74}], "unpaired_electrons_tried_in_either_method": [0, 2], "starts": {"HSE06": 2, "r²SCAN": 16}, "largest_force_ev_per_angstrom": 0.018, "relaxed_positions_of_atoms_that_moved_over_0.15_angstrom": {"Al18": [3.11, 6.58, 4.48], "Al27": [1.06, 4.57, 2.24], "Al31": [0.25, 5.95, 4.75], "Al32": [4.47, 8.68, 2.41], "Al34": [0.83, 10.14, 11.01], "O45": [4.41, 5.3, 4.75], "O61": [2.78, 4.78, 2.21], "O63": [8.86, 7.28, 10.08], "O71": [1.09, 8.04, 0.03], "O73": [1.84, 5.72, 5.46], "O75": [4.45, 7.23, 3.38], "O86": [2.62, 8.26, 5.39], "O90": [10.16, 7.58, 4.59], "O91": [1.86, 7.04, 3.24], "O92": [10.76, 8.83, 1.97], "Ti111": [2.48, 6.7, 1.24]}}, {"charge": "+1", "unpaired_electrons": 3, "carriers": "on or beside the defect", "lowest_of_the_charges_tried_at_fermi_levels": "above 4.01 eV and below 4.30 eV", "formation_energy_in_r2scan_ev": -0.37, "correction_included_in_hse06_ev": 0.48, "bonds_of_the_added_Ti": "O at 2.13, O at 2.15, O at 2.21, O at 2.28, O at 2.38, O at 2.40, Al at 2.84 Å", "atoms_with_most_spin": [{"atom": "Ti111", "spin": 1.99}, {"atom": "Al13", "spin": 0.37, "from_the_added_atom_angstrom": 2.8, "bonds": "O at 1.78, O at 1.83, O at 1.85, O at 1.91, Ti at 2.84 Å"}], "other_minima": [{"uncorrected_energy_over_this_in_hse06_ev": 0.3, "unpaired_electrons": 3}], "unpaired_electrons_tried_in_either_method": [1, 3], "starts": {"HSE06": 2, "r²SCAN": 14}, "largest_force_ev_per_angstrom": 0.047, "relaxed_positions_of_atoms_that_moved_over_0.15_angstrom": {"Al1": [9.41, 5.71, 9.99], "Al2": [4.76, 4.04, 9.12], "Al7": [10.17, 7.53, 1.35], "Al9": [5.43, 5.59, 3.15], "Al10": [0.87, 8.27, 6.47], "Al13": [1.8, 6.47, 8.88], "Al14": [2.21, 1.84, 5.34], "Al16": [10.17, 10.64, 3.08], "Al17": [8.86, 8.31, 3.8], "Al19": [3.73, 3.49, 1.83], "Al20": [4.25, 6.54, 7.85], "Al21": [2.66, 0.37, 2.89], "Al24": [8.06, 4.35, 5.23], "Al26": [1.57, 8.82, 3.89], "Al27": [0.91, 4.62, 2.14], "Al30": [7.88, 5.67, 2.13], "Al33": [7.69, 0.59, 2.21], "Al34": [0.95, 10.37, 10.91], "Al36": [4.78, 3.87, 5.7], "Al40": [5.22, 0.91, 4.84], "Al42": [7.03, 4.46, 7.73], "Al43": [6.67, 3.05, 3.25], "O46": [7.33, 8.21, 4.81], "O48": [1.14, 10.55, 4.36], "O53": [8.51, 5.22, 8.44], "O55": [10.24, 4.6, 3.34], "O57": [8.35, 2.94, 4.07], "O58": [7.72, 3.19, 6.64], "O60": [3.12, 7.79, 8.53], "O61": [2.64, 4.76, 2.54], "O63": [8.94, 7.44, 10.22], "O66": [8.48, 4.6, 0.88], "O67": [7.52, 10.81, 0.9], "O68": [2.9, 5.39, 7.86], "O69": [5.24, 3.96, 2.43], "O71": [1.21, 8.37, 0.69], "O72": [5.05, 7.57, 6.64], "O73": [1.81, 5.58, 5.29], "O74": [5.62, 2.75, 4.67], "O75": [4.16, 6.97, 3.0], "O79": [7.12, 2.26, 1.72], "O80": [3.47, 1.01, 4.37], "O84": [3.13, 3.25, 5.93], "O86": [2.43, 8.5, 5.57], "O88": [0.47, 5.99, 1.23], "O89": [2.15, 10.52, 9.6], "O90": [10.26, 7.79, 4.88], "O91": [1.59, 7.06, 3.36], "O92": [10.33, 8.91, 2.58], "O93": [3.38, 1.73, 1.65], "O94": [5.17, 4.34, 7.37], "O98": [0.47, 5.35, 9.28], "O100": [1.22, 11.29, 1.96], "O104": [0.68, 6.93, 7.51], "O106": [7.14, 4.98, 3.62], "O107": [0.89, 2.26, 4.4], "O109": [8.91, 6.97, 2.64], "Ti111": [2.48, 6.77, 1.29]}}, {"charge": "0", "unpaired_electrons": 2, "carriers": "on or beside the defect", "lowest_of_the_charges_tried_at_fermi_levels": "above 4.30 eV", "formation_energy_in_r2scan_ev": 3.09, "bonds_of_the_added_Ti": "O at 2.11, O at 2.17, O at 2.18, O at 2.38, O at 2.43, O at 2.43, Al at 2.65 Å", "atoms_with_most_spin": [{"atom": "Ti111", "spin": 1.62}], "unpaired_electrons_tried_in_either_method": [0, 2, 4], "starts": {"HSE06": 1, "r²SCAN": 20}, "largest_force_ev_per_angstrom": 0.031, "relaxed_positions_of_atoms_that_moved_over_0.15_angstrom": {"Al1": [9.37, 5.7, 9.98], "Al2": [4.75, 4.02, 9.05], "Al4": [5.21, 0.86, 8.19], "Al7": [10.16, 7.55, 1.37], "Al8": [6.87, 7.21, 6.19], "Al9": [5.43, 5.6, 3.1], "Al10": [0.89, 8.23, 6.57], "Al11": [1.89, 10.76, 7.84], "Al13": [1.79, 6.25, 9.09], "Al14": [2.22, 1.85, 5.32], "Al16": [10.19, 10.65, 3.09], "Al17": [8.91, 8.33, 3.82], "Al19": [3.73, 3.5, 1.77], "Al20": [4.32, 6.58, 7.79], "Al21": [2.66, 0.38, 2.89], "Al23": [0.17, 1.63, 0.73], "Al24": [8.1, 4.33, 5.21], "Al26": [1.6, 8.84, 3.99], "Al27": [0.92, 4.64, 2.11], "Al33": [7.7, 0.56, 2.25], "Al34": [0.94, 10.4, 10.9], "Al36": [4.8, 3.84, 5.65], "Al39": [4.08, 9.02, 6.47], "Al43": [6.68, 3.11, 3.21], "O46": [7.39, 8.2, 4.8], "O48": [1.16, 10.59, 4.38], "O49": [7.01, 5.47, 6.13], "O53": [8.48, 5.25, 8.41], "O55": [10.29, 4.61, 3.34], "O56": [5.68, 1.24, 6.51], "O57": [8.36, 2.95, 4.03], "O58": [7.79, 3.18, 6.64], "O59": [5.23, 9.96, 5.44], "O60": [3.62, 8.17, 8.2], "O61": [2.65, 4.77, 2.49], "O62": [3.67, 3.68, 0.03], "O63": [8.89, 7.43, 10.25], "O67": [7.55, 10.78, 0.93], "O68": [2.94, 5.43, 7.84], "O69": [5.26, 3.98, 2.34], "O71": [1.17, 8.41, 0.74], "O72": [5.1, 7.43, 6.44], "O73": [1.85, 5.59, 5.29], "O74": [5.63, 2.74, 4.58], "O75": [4.15, 6.97, 2.97], "O78": [3.01, 9.6, 3.0], "O79": [7.11, 2.23, 1.72], "O80": [3.49, 1.02, 4.36], "O84": [3.14, 3.25, 5.92], "O86": [2.43, 8.58, 5.71], "O88": [0.45, 6.02, 1.21], "O89": [2.14, 10.52, 9.59], "O90": [10.29, 7.8, 4.94], "O91": [1.6, 7.09, 3.4], "O92": [10.33, 8.91, 2.64], "O93": [3.38, 1.73, 1.63], "O94": [5.2, 4.29, 7.32], "O95": [9.89, 11.16, 10.42], "O97": [3.6, 10.49, 7.54], "O98": [0.38, 5.17, 9.31], "O100": [1.22, 11.29, 1.96], "O104": [0.71, 6.87, 7.61], "O106": [7.14, 4.99, 3.57], "O107": [0.93, 2.27, 4.34], "O109": [8.91, 6.98, 2.65], "Ti111": [2.48, 6.82, 1.21]}}]}